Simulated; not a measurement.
{"formula": "SrAuIn2Ge", "space_group": "I4mm", "property": "phonon-limited electrical resistivity", "method": {"name": "Harmonic phonons and their coupling to the electrons by linear response in PBEsol, with spin–orbit coupling, and then the Boltzmann equation, whose result our own script scales to the converged plasma energy", "program": "dft", "known_error": "In our tests on 16 heavy metals it gave 0.6 to 1.3 times the measured resistivities, and typically 0.85 times."}, "notes": ["The mesh of phonons stands for a supercell 11 Å wide. The electrons' smearing of 0.4 eV, with which the phonons were calculated, can hide a weak charge-density wave. For the sums over the Fermi surface, the phonons and their coupling were interpolated onto a much denser mesh.", "The resistivity that is given without an axis is the inverse of the conductivity's mean over directions, the mean free path is a mean too, and the plasma energy a root mean square.", "In our tests on 19 superconductors, which were without spin–orbit coupling, λ in PBEsol missed the value inferred from experiment by a factor of 1.4 on average.", "It's in PBEsol since we don't run r²SCAN's linear response with spin–orbit coupling."], "caution": "Some of these results are doubtful; see the notes after them.", "values": {"resistivity_300K_microohm_cm": 19, "resistivity_by_axis_300K_microohm_cm": {"a": 15, "c": 47}, "resistivity_rise_300K_percent_per_K": 0.34, "resistivity_77K_microohm_cm": 4.0, "resistivity_of_8nm_wire_along_best_of_three_axes_300K_microohm_cm": 32, "current_weighted_mean_free_path_300K_nm": 13, "drude_lifetime_300K_fs": 13, "electronic_thermal_conductivity_by_wiedemann_franz_300K_W_per_m_K": 38, "plasma_energy_eV": 4.4, "plasma_energy_by_axis_eV": {"a": 5.0, "c": 2.8}, "root_mean_square_fermi_speed_1e6_m_per_s": 0.86, "states_of_both_spins_at_fermi_level_per_eV_per_atom": 0.24, "electron_phonon_coupling_lambda": 0.33, "transport_electron_phonon_coupling": 0.31, "phonon_energy_below_which_half_of_the_transport_coupling_lies_meV": 8.6, "phonon_energy_below_which_half_of_the_resistivity_at_77K_lies_meV": 7.7}, "structure": {"cell": {"a": 4.555, "c": 11.886}, "sites": [["Sr", "2a", 0, 0, 0], ["Au", "2a", 0, 0, 0.3876], ["In", "4b", 0, 0.5, 0.2503], ["Ge", "2a", 0, 0, 0.5999]], "relaxed_in": "r²SCAN", "starting_structure": "a guess, made by putting other elements into another crystal's structure, and relaxing or resizing it with learned potentials"}, "ground_state": {"method": "r²SCAN", "program": "dft", "energy_above_hull_meV_per_atom": 0, "magnetic_order": "none"}, "notes_on_the_results": {"notes": ["The values aren't for the structure given, but for the one to which it relaxes again in PBEsol without spin–orbit coupling, where its volume is 2.3% smaller.", "In μΩ cm, the resistivity is 1207 times the transport coupling, λ_tr, over the square of the plasma energy in eV, times 0.98 for how fully 300 K excites the phonons, and times 0.98 for the rest: the current favours the states that scatter least, and the bands change within kT of the Fermi level. The rise with temperature and the value at 77 K are by Ziman's formula, which at 77 K lay 10 to 80% above the full Boltzmann equation in our tests.", "The wire is a square one along a, the best of three directions at right angles, whose walls scatter every electron diffusely. Wires in other directions may differ: in our two tests on cubic metals, they gave up to 7% more in NiAl, and about twice as much in ReO₃.", "The mean free path isn't scaled to the converged plasma energy, and its convergence with the mesh for the Fermi surface wasn't checked. With an eighth of the points on the mesh for the Fermi surface, the resistivity comes out within 1%, and the wire's differs by under 1%. The full mesh's density of states is within 3% of the converged one. The phonons' own mesh wasn't refined. The phonons were calculated directly at none of the wavevectors that would double the primitive cell, so an instability there could be missed."]}, "run_times": {"this_property": ["PBEsol single point, 2 runs (5 atoms): 7 s (75 k-points) and 14 s (864 k-points) on 4 vCPUs (Intel Xeon).", "PBEsol relaxation, 2 runs (5 atoms, 4 steps): 15 s (288 k-points) and 22 s (864 k-points) on 4 vCPUs (Intel Xeon).", "PBEsol+SOC DFPT electron–phonon coupling with its ground state, Boltzmann resistivity and Eliashberg equations (5 atoms, 243 k-points, 9-point q-mesh, 4,608-point fine k- and q-mesh): 46 min on 60 vCPUs (Intel Xeon).", "Together these used 46 vCPU-hours."]}}